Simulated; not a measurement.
{"formula": "URuB4", "space_group": "Cmmm", "property": "Bader charges", "method": {"name": "r²SCAN, with Bader's analysis of the density", "program": "our DFT code", "known_error": "In our tests on over 100 crystals, our DFT code's and VASP's mean charges of an element differed by 0.01 e in the median, and by about 0.3 e at most, in perchlorates, where our DFT code's match a calculation with all the electrons."}, "notes": ["A Bader charge is not an oxidation state: in a salt it's usually smaller, and in an alloy it also counts how the atoms share the space.", "Our own script averages the atoms' charges, and gives any maximum of the density on a bond between two like atoms of a non-metal or metalloid to those atoms.", "Electrons between the atoms, as in an electride, count as an atom's unless the density has a maximum there.", "The values leave out spin–orbit coupling.", "The remaining notes are on the crystal's structure and ground state.", "A partly filled 5f shell has several states in r²SCAN, and a calculation can end in one that is up to 0.1 eV per atom above the lowest, with another gap and another ranking of the magnetic orders. In our tests, r²SCAN's volumes for metals with moments on uranium ran from 4% too small to 7% too large.", "DFT can miss strong correlation in the 5f bands of uranium, so the real states at the Fermi level may be quite different.", "r²SCAN can give a metal moments that are too large, or that the real one lacks, and can choose the wrong order."], "caution": "The crystal's structure or ground state is in some doubt; see the notes after the results.", "structure": {"cell": {"a": 7.338, "b": 9.428, "c": 3.54}, "sites": [["U", "4i", 0, 0.2004, 0], ["Ru", "4g", 0.3125, 0, 0], ["B", "4h", 0.1223, 0, 0.5], ["B", "4j", 0, 0.4081, 0.5], ["B", "8q", 0.2234, 0.3416, 0.5]], "relaxed_in": "r²SCAN", "starting_structure": "a calculated one from the Materials Project"}, "values": {"mean_charges_e": {"U": 1.73, "Ru": 0.03, "B": -0.44}, "mean_basin_volumes_Å3": {"U": 16.6, "Ru": 13.4, "B": 7.8}}, "ground_state": {"method": "r²SCAN", "program": "our DFT code", "energy_above_hull_meV_per_atom": 0, "magnetic_order": "antiferromagnetic"}, "notes_on_the_results": {"notes": ["The remaining notes are on the crystal's structure and ground state.", "The ground state's moments on uranium are the spins alone, without the orbital moments that spin–orbit coupling brings. The real moments on uranium, and their order, may be quite different, and in many such metals they vanish."]}, "run_times": {"this_property": ["Our DFT code, r²SCAN single point with Bader charges (24 atoms, 432 k-points, spin-polarised): 2.2 min on 16 vCPUs (AMD EPYC)."]}}